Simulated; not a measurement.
{"formula": "LiB", "space_group": "P6_3/mmc", "property": "orbital make-up of the electronic states", "method": {"name": "r²SCAN, with Löwdin's projections of the states", "program": "our DFT code", "known_error": "In our tests on 61 crystals, our DFT code and VASP agreed within 0.05 eV on a centre and 1 point on a share nine times in ten, but another choice of orbitals often changes a share by 10 to 60% of itself, and typically moves a centre by 0.1 eV, or by 0.3 for an early metal's d and 0.7 for a metal's p."}, "notes": ["Our DFT code projects the states on free atoms' orbitals, made orthogonal by Löwdin's method, and our own script averages over energy, so counts and shares are approximate.", "A shell's centre is the mean energy of the middle 80% of its filled states, over all its element's atoms, and its marks are the means around their 10% and 90% points. Its count includes its share of the bonds, so a formally empty shell has one too.", "Energies are from the Fermi level, and states are counted down to −17 eV. A shell may have gaps between its marks, so its centre is a mean and needn't be a level. Weight in a distant band can pull a mark far out, and the centre too.", "Densities of states are of both spins, and are converged to about 5%, except beside narrow peaks and in dips. Those at the Fermi level are averaged over about 0.1 eV, so beside a steep edge they take in its tail.", "The rest of the states lies in shells that aren't named, such as most elements' outer s, or in no orbital, as between the atoms. Most metals' empty p shells aren't projected on, so their neighbours' counts and shares take in part of that weight."], "values": {"filled_shells": {"B 2p": {"electrons_per_atom": 2.9, "centre_eV": -3.9, "lower_mark_eV": -8.0, "upper_mark_eV": -1.4}}, "states_at_the_fermi_level_per_eV_per_atom": 0.17, "mean_states_per_eV_per_atom_in_ranges_from_the_fermi_level": {"−1.5 to 0 eV": 0.12, "−0.3 to 0 eV": 0.1, "0 to 0.3 eV": 0.17, "0 to 1.5 eV": 0.14}, "shares_at_the_fermi_level_percent": {"B 2p": 90, "the rest": 10}, "states_at_the_fermi_level_per_eV_per_atom_of_its_element": {"B 2p": 0.31}}, "structure": {"cell": {"a": 4.023, "c": 3.1}, "sites": [["Li", "2c", "1/3", "2/3", 0.25], ["B", "2b", 0, 0, 0.25]], "relaxed_in": "r²SCAN", "starting_structure": "a calculated one from the Materials Project"}, "ground_state": {"method": "r²SCAN", "program": "our DFT code", "energy_above_hull_meV_per_atom": 31, "magnetic_order": "none"}, "notes_on_the_results": {"notes": ["Within 1.5 eV of the Fermi level the density of states, per eV and atom and averaged over about 0.1 eV, is highest (0.18) at +0.05 eV. Within 1.5 eV of the Fermi level it is lowest (0.067) at −0.35 eV."]}, "run_times": {"this_property": ["Our DFT code, r²SCAN single point with density of states (4 atoms, 1,100 k-points, 7,581-point k-mesh for the density of states): 5 s on 4 vCPUs (AMD EPYC)."]}}